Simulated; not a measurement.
{"formula": "ScZrAs2", "space_group": "R-3m", "property": "plasma frequency and Fermi velocity", "method": {"name": "r²SCAN", "program": "The DFT code and BoltzTraP2 26.3.1", "known_error": "In our tests on 28 metals, its plasma frequencies missed the measured ones by 13% in the median and were mostly too high, most of all in the magnets Fe and FeSn, at 1.7 and 2.6 times the measured."}, "notes": ["BoltzTraP2 interpolated the bands from 290 irreducible k-points. The sums over the Fermi surface are at 300 K, without spin–orbit coupling. The plasma frequency is Drude's, unscreened. All electrons are taken to have one mean free path λ, which isn't calculated. Correlations that make electrons heavier are left out."], "values": {"plasma_frequency_eV": 4.82, "rms_fermi_velocity_1e5_m_per_s": 6.4, "resistivity_times_mean_free_path_1e-16_ohm_m2": 14.4, "lowest_plasma_frequency_eV": 4.56, "highest_plasma_frequency_eV": 4.94, "resistivity_times_mean_free_path_along_best_axis_1e-16_ohm_m2": 13.8, "resistivity_times_mean_free_path_along_worst_axis_1e-16_ohm_m2": 15.7}, "structure": {"cell": {"a": 3.851, "c": 19.003}, "sites": [["Sc", "3a", 0, 0, 0], ["Zr", "3b", 0, 0, 0.5], ["As", "6c", 0, 0, 0.2507]], "relaxed_in": "r²SCAN", "starting_structure": "a calculated one from the Alexandria database"}, "ground_state": {"method": "r²SCAN", "program": "dft", "energy_above_hull_meV_per_atom": 14, "magnetic_order": "none"}, "notes_on_the_results": {"notes": ["The plasma frequency is 4.94 eV in the ab plane and 4.56 along c, with a root mean square of 4.82. On their own k-mesh, these sums have 0.44 states per eV and atom at the Fermi level.", "The resistivity times λ is 13.8 × 10⁻¹⁶ Ω m² in the ab plane and 15.7 along c, with a harmonic mean of 14.4."]}, "run_times": {"this_property": ["r²SCAN single point with band energies, 3 runs (4 atoms, 500 k-points): from 9 s (bands at 98 k-points) to 11 s (bands at 320 k-points) on 4 vCPUs (AMD EPYC), summing to 31 s.", "BoltzTraP2, band interpolation and Boltzmann transport, 2 runs (4 atoms, 6 bands): 9 s (98 irreducible k-points) and 9 s (290 irreducible k-points) on 4 vCPUs (AMD EPYC).", "Together these used 3.3 vCPU-minutes."]}}